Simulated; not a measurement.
{"formula": "Cr3SCl7", "space_group": "P3m1", "property": "Bader charges", "method": {"name": "r²SCAN+U+rVV10 (U = 1 eV on Cr), with Bader's analysis of the density", "program": "our DFT code", "known_error": "In our tests on over 100 crystals, our DFT code's and VASP's mean charges of an element differed by 0.01 e in the median, and by about 0.3 e at most, in perchlorates, where our DFT code's match a calculation with all the electrons."}, "notes": ["A Bader charge is not an oxidation state: in a salt it's usually smaller, and in an alloy it also counts how the atoms share the space.", "Our own script averages the atoms' charges, and gives any maximum of the density on a bond between two like atoms of a non-metal or metalloid to those atoms.", "The remaining notes are on the crystal's structure and ground state.", "In our tests on five chlorides and bromides, the gap in r²SCAN with a U was up to 1.5 eV too narrow.", "r²SCAN+U+rVV10 can choose the wrong magnetic order, or give one to a crystal that really has none."], "values": {"mean_charges_e": {"Cr": 1.59, "S": -0.74, "Cl": -0.57}, "mean_basin_volumes_Å3": {"Cr": 9.3, "S": 25.3, "Cl": 26.1}}, "structure": {"cell": {"a": 6.896, "c": 5.729}, "sites": [["Cr", "3d", 0.1633, 0.8367, 0], ["S", "1a", 0, 0, 0.2257], ["Cl", "1b", "1/3", "2/3", 0.7543], ["Cl", "3d", 0.4943, 0.5057, 0.2252], ["Cl", "3d", 0.839, 0.161, 0.7657]], "relaxed_in": "r²SCAN+U+rVV10 (U = 1 eV on Cr)", "starting_structure": "a calculated one, made by putting other elements into a structure from the Materials Project or the Crystallography Open Database and relaxing it with the learned potential PET-OMat"}, "ground_state": {"method": "r²SCAN+U+rVV10", "program": "our DFT code", "energy_above_hull_meV_per_atom": 14, "magnetic_order": "ferromagnetic"}, "run_times": {"this_property": ["Our DFT code, r²SCAN+U+rVV10 single point with Bader charges (11 atoms, 288 k-points, spin-polarised): 20 s on 16 vCPUs (AMD EPYC)."]}}